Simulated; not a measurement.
{"formula": "Mg2MnNpO8", "space_group": "Cmmm", "property": "band gap", "method": {"name": "HSE06, without phonons or spin–orbit coupling, but for the values that name the coupling", "program": "dft", "known_error": "In our tests on 44 magnetic insulators of 3d metals, HSE06 missed the measured gap, mostly an edge of absorption, by 0.7 eV on average, and was usually too wide."}, "notes": ["HSE06 can hold up moments and open a false gap in a compound that is really a metal, as many with one d electron or a mixed valence are.", "That is with the moments along c, and is only an estimate, since a magnet's band edges may be other states in the two methods.", "Coordinates of k are in the reciprocal axes of the conventional cell.", "The remaining notes are on the crystal's structure and ground state.", "r²SCAN can choose the wrong magnetic order, or give one to a crystal that really has none."], "values": {"band_gap_eV": 0.53, "gap_type": "direct", "valence_top_at": "zone-boundary point k = (0, 0, 0.5)", "conduction_bottom_at": "zone-boundary point k = (0, 0, 0.5)", "least_direct_gap_eV": 0.53, "band_gap_with_spin_orbit_eV": 0.5}, "structure": {"cell": {"a": 6.411, "b": 6.675, "c": 6.201}, "sites": [["Mg", "4k", 0, 0, 0.2343], ["Mn", "2b", 0.5, 0, 0], ["Np", "2c", 0.5, 0, 0.5], ["O", "4g", 0.2221, 0, 0], ["O", "4h", 0.2012, 0, 0.5], ["O", "8n", 0, 0.3123, 0.2354]], "relaxed_in": "r²SCAN", "starting_structure": "a calculated one from the Alexandria database"}, "ground_state": {"method": "r²SCAN", "program": "dft", "energy_above_hull_meV_per_atom": 146, "band_gap_eV": 0.47, "band_gap_with_spin_orbit_eV": 0.45, "magnetic_order": "ferromagnetic"}, "notes_on_the_results": {"notes": ["Both edges belong to the majority spin.", "The gap with spin–orbit coupling is HSE06's, less the 0.03 eV that the coupling takes from the gap in r²SCAN on this structure.", "The coupling changes the ground state's gap by at most a third, and on average narrows its direct gaps by under a third of the least one, so the bands are taken not to be inverted by it."]}, "run_times": {"this_property": ["HSE06 single point with band energies, 2 runs (12 atoms, 64 k-points, bands at 3 k-points, spin-polarised): 2.7 to 3.0 min each on 16 vCPUs (Intel Xeon).", "PBEsol+U single point, 7 runs (12 atoms, 32 k-points, spin-polarised): 12 to 22 s each on 4 vCPUs (Intel Xeon), summing to 2.0 min.", "PBEsol+U search for the lowest filling of the orbitals (12 atoms, 32 k-points, spin-polarised, light settings): 55 s on 4 vCPUs (Intel Xeon).", "Together these used 1.7 vCPU-hours."]}}